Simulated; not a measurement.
{"formula": "KPt2S3", "space_group": "R-3m", "property": "point defect", "of": {"defect": "O on S's site"}, "method": {"name": "HSE06 supercell at one k-point, with the atoms held where r²SCAN left them after a search in PBEsol, and corrected for its size", "program": "VASP 6.6.1, with our DFT code for the band gap and the permittivities, and pydefect 0.10.1 for the correction"}, "notes": ["Charges from +2 to −2 were calculated, in a supercell of 48 atoms whose images lie 10.4 Å apart. There, at one mean-value k-point, away from Γ, VASP relaxed 17 defect structures with PBEsol, and then, with r²SCAN, the best at each charge that the defect held. A relaxation stops, often at its first step in the second functional, once it is predicted to gain under 4 meV more in the first or 8 meV in the second, and that gain is counted. One that runs out of steps may have up to 50 meV left. The size correction (after Kumagai and Oba) uses a static permittivity of 5.4 to 13.2 by axis.", "An electron that might trap itself beside it wasn't sought. Only the nearest neighbours are listed, so longer bonds may be left out.", "The remaining notes are on the crystal's structure and ground state.", "The gap in r²SCAN is typically 20 to 30% too narrow, by our tests."], "structure": {"cell": {"a": 7.087, "c": 19.208}, "sites": [["K", "6c", 0, 0, 0.194], ["Pt", "3a", 0, 0, 0], ["Pt", "9e", 0.5, 0, 0], ["S", "18h", 0.1704, 0.8296, 0.0613]], "relaxed_in": "r²SCAN", "starting_structure": "a measured one from the Crystallography Open Database"}, "values": {"host_band_gap_eV": 2.12, "stable_charges": [0], "transition_levels": []}, "ground_state": {"method": "r²SCAN", "program": "our DFT code", "energy_above_hull_meV_per_atom": 0, "magnetic_order": "none"}, "notes_on_the_results": {"notes": ["VASP then ran HSE06 on three of the defect's structures and on the perfect cell, with the atoms held. Those are the states that were stable in r²SCAN or might become so, and the hybrid hasn't tested any other charge. The valence-band top is the perfect cell's highest level, moved by r²SCAN's step from its k-point to the true top, and the gap of 2.1 eV is HSE06's by our DFT code. These values leave out spin–orbit coupling, which narrows the ground state's gap by 0.10 eV.", "The defect is neutral at every Fermi level, with no level found in the gap. No positive state was found to be stable in the gap. No negative state was found to be stable in the gap (though the crossing (0/−1) lies only 0.01 eV inside the conduction band).", "Counting from the valence-band top, the study from r²SCAN's energies, in the same gap, has (0/−1) at 2.08 eV.", "At a charge of 0, it has 3 Pt at 2.13 to 2.19 Å, where S had 3 Pt at 2.34 to 2.40 Å, and lies 0.3 Å off the site."], "on_the_method": {"known_error": "This sort of defect wasn't checked systematically, but donors' levels deeper than 0.1 eV were 0.3 eV from measured ones on average, and anion vacancies' 0.5 eV."}}, "run_times": {"this_property": ["Our DFT code, r²SCAN single point (12 atoms, 50 k-points): 4 s on 4 vCPUs (Intel Xeon 6975P-C).", "Our DFT code, HSE06 single point (12 atoms, 4×4×4 k-mesh): 22 s on 16 vCPUs (AMD EPYC).", "Our DFT code, r²SCAN single point with band energies (12 atoms, 4×4×4 k-mesh, bands at 4 k-points): 9 s on 4 vCPUs (Intel Xeon).", "Our DFT code, r²SCAN DFPT Γ-point phonons, permittivity and Born charges with their ground state (12 atoms, 108 k-points, further k-points of its own for the field's response): 56 s on 16 vCPUs (AMD EPYC).", "pydefect, finite-size charge corrections, 18 runs: 1 to 2 s each on 4 vCPUs (AMD EPYC), summing to 26 s.", "Its runs, timed or not, include those on the perfect crystal, and the semilocal search for the defect's structures."]}}